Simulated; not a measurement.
{"formula": "Cr3(PO4)4", "space_group": "Cccm", "property": "band gap", "method": {"name": "HSE06, without phonons or spin–orbit coupling", "program": "The DFT code, with its own PAW data", "known_error": "In our tests on 44 magnetic insulators of 3d metals, HSE06 missed the measured gap, mostly an edge of absorption, by 0.7 eV on average, and was usually too wide."}, "notes": ["HSE06 can hold up moments and open a false gap in a compound that is really a metal, as many with one d electron or a mixed valence are.", "The remaining notes are on the crystal's structure and ground state.", "r²SCAN+U+rVV10 can choose the wrong magnetic order, or give one to a crystal that really has none."], "caution": "The crystal's structure or ground state is in some doubt; see the notes after the results.", "structure": {"cell": {"a": 6.266, "b": 18.852, "c": 10.541}, "sites": [["Cr", "4e", 0.25, 0.25, 0], ["Cr", "8h", 0, 0.1537, 0.25], ["P", "8h", 0, 0.2987, 0.25], ["P", "8l", 0.1643, 0.0863, 0], ["O", "8l", 0.1886, 0.3486, 0], ["O", "8l", 0.234, 0.4848, 0], ["O", "16m", 0.0137, 0.0937, 0.1173], ["O", "16m", 0.0358, 0.2415, 0.1406], ["O", "16m", 0.1942, 0.3431, 0.2746]], "relaxed_in": "r²SCAN+U+rVV10 (U = 1 eV on Cr)", "starting_structure": "a calculated one from the Alexandria database"}, "values": {"band_gap_eV": 0.6, "gap_type": null, "least_direct_gap_eV": null, "sizes_of_the_largest_moments_within_atomic_spheres_μB": {"Cr": 2.53, "O": 0.37}}, "ground_state": {"method": "r²SCAN+U+rVV10", "program": "dft", "energy_above_hull_meV_per_atom": 141, "band_gap_eV": 0.0, "magnetic_order": "ferromagnetic", "kind_of_order_is_decided_in_this_method": false}, "notes_on_the_results": {"notes": ["By itself the majority spin has a gap of 0.60 eV, and the minority spin one of 4.44.", "The band edges were sought over the whole zone, but the least direct gap wasn't.", "HSE06's state is the lowest that the DFT code found in a search among other orbitals, spin states and valences, in the ground state's cell and magnetic order.", "It lies 1.9 meV per atom below the state that HSE06 reaches without a search, which over the whole zone has no gap, or one under 0.05 eV.", "So the result hangs on a very small difference in energy.", "Atoms of Cr whose moments are alike in size in r²SCAN+U+rVV10, at about 1.84 μB, have from 1.85 to 2.07 μB in it.", "Its electrons have less symmetry than the structure, which wasn't relaxed in that state.", "A distortion would probably widen the gap.", "The search can miss a lower state, and doesn't try orders of the charges or orbitals that need a larger cell.", "The gap is from a k-mesh of 30 points, and changes by under 1% on one of 84.", "The structure was relaxed as a metal's, since r²SCAN+U+rVV10 leaves it no gap.", "The remaining notes are on the crystal's structure and ground state.", "The crystal's relaxation began in space group C2/c with 46 atoms in the primitive cell, and ended within 0.03 Å of the higher symmetry of space group Cccm.", "The magnetic order is undecided, since the lowest states are too close to rank with confidence.", "The ground state's Fermi level lies about 0.9 eV below a gap of about 1.7 eV, with 6 holes between them for every 46 atoms.", "The crystal comes out as a metal with its U, which suits insulators: a U favours moments, and an order of charges or orbitals that would open a gap can be missed."]}, "run_times": {"this_property": ["HSE06 single point (46 atoms, 30 k-points, spin-polarised): 4.8 min on 16 vCPUs (Intel Xeon).", "HSE06 search for a lower state of the electrons (46 atoms, 30 k-points, spin-polarised): 54 min on 16 vCPUs (Intel Xeon).", "HSE06 single point with a search for the band edges (46 atoms, 30 k-points, spin-polarised): 2.8 min on 16 vCPUs (Intel Xeon).", "HSE06 single point with a search for the band edges, on a denser k-mesh (46 atoms, 84 k-points, spin-polarised): 14 min on 16 vCPUs (Intel Xeon).", "HSE06 single point, repeated for the band edges of the state without a search (46 atoms, 30 k-points, spin-polarised): 5.4 min on 16 vCPUs (Intel Xeon).", "HSE06 single point for the band edges of the state without a search (46 atoms, 30 k-points, spin-polarised): 5.8 min on 16 vCPUs (Intel Xeon).", "Together these used 23 vCPU-hours."]}}